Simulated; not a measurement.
{"formula": "H10B2N2", "space_group": "Pc", "property": "refractive index and optical absorption", "method": {"name": "r²SCAN+rVV10 by independent particles, moved to HSE06's gap, without excitons, local fields, phonons or spin–orbit coupling", "program": "dft", "known_error": "In our tests on three crystals of molecules or rare-gas atoms the refractive index was 6 to 9% too high, partly because their relaxed cells are denser than the measured ones."}, "notes": ["The onsets rest on HSE06's gap, which is too narrow in such crystals, and leave out excitons, which lower a real edge and so take back much of that error, or reverse it. In our two tests, that gap lay 0.3 and 0.4 eV above the measured edge of absorption.", "Coordinates of k are in the reciprocal axes of the conventional cell.", "The remaining notes are on the crystal's structure and ground state.", "In a crystal of molecules, the gap in r²SCAN+rVV10 was typically 35 to 45% narrower than by G₀W₀ in our tests."], "values": {"refractive_index_at_long_wavelengths": 1.58, "electronic_permittivity": 2.51, "refractive_index_at_589_nm": 1.6, "refractive_index_at_589_nm_by_polarisation": {"at 54° from c": 1.57, "along b": 1.61, "at 23° from a": 1.62}, "birefringence_at_long_wavelengths": 0.048, "birefringence_at_589_nm": 0.051, "abbe_number": 59, "onset_of_direct_absorption_at_1_per_μm_eV": 7.81, "onset_above_band_gap_eV": 0.31, "onset_of_direct_absorption_at_10_per_μm_eV": 7.99, "direct_absorption_at_589_nm_per_μm": 0, "efficiency_of_an_ideal_solar_cell_0.5_μm_thick_by_direct_absorption_percent": 0.0}, "structure": {"cell": {"a": 7.271, "b": 4.363, "c": 7.452, "beta": 121.55}, "sites": [["N", "2a", 0, 0.2549, 0], ["N", "2a", 0.4086, 0.2564, 0.2734], ["H", "2a", 0.023, 0.1847, 0.8824], ["H", "2a", 0.1471, 0.2499, 0.3541], ["H", "2a", 0.1825, 0.1351, 0.7266], ["H", "2a", 0.4128, 0.4896, 0.2652], ["H", "2a", 0.4414, 0.1767, 0.164], ["H", "2a", 0.5704, 0.2559, 0.6325], ["H", "2a", 0.6054, 0.128, 1.0057], ["H", "2a", 0.7711, 0.2508, 0.5256], ["H", "2a", 0.8546, 0.1674, 0.967], ["H", "2a", 0.9817, 0.4871, 0.9885], ["B", "2a", 0.1851, 0.144, 0.2262], ["B", "2a", 0.6008, 0.1526, 0.4984]], "relaxed_in": "r²SCAN+rVV10", "starting_structure": "a calculated one from the Materials Cloud three-dimensional crystals database, as copied in the data set Massive Atomic Diversity"}, "ground_state": {"method": "r²SCAN+rVV10", "program": "dft", "energy_above_hull_meV_per_atom": 50, "magnetic_order": "none"}, "notes_on_the_results": {"notes": ["Every transition is moved up by 0.98 eV, which makes the least direct gap 7.52 eV, as in HSE06. That is also its band gap, to within 0.02 eV.", "The transition across r²SCAN+rVV10's least direct gap, at the zone-boundary point k = (0.5, 0, 0), is weak: its Kane energy 2|p|²/m is 0.11 eV, as a mean over polarisations. The first transition at that point whose mean Kane energy is 1 eV or more lies 0.47 eV higher.", "Some polarisation reaches 1 per μm at 7.64 eV, and at 7.86 eV all of them do, a spread of 0.21 eV. The first polarisation lies nearly perpendicular to the ab plane and the last nearly perpendicular to the bc plane, 55° apart.", "Up to 15 eV, the mean ε₂, smoothed by 0.1 eV, has a peak of 4.0 at 10.5 eV."]}, "run_times": {"this_property": ["HSE06 single point with band energies (28 atoms, 30 k-points, bands at 7 k-points): 12 s on 16 vCPUs (AMD EPYC).", "r²SCAN+rVV10 single point with independent-particle optics (28 atoms, 96 k-points, 24-point k-mesh for the optics, 90 bands, k·p interpolation between the k-points): 15 s on 16 vCPUs (AMD EPYC).", "r²SCAN+rVV10 single point with independent-particle optics (28 atoms, 96 k-points, 1 k-point for the optics, 47 empty bands): 13 s on 16 vCPUs (AMD EPYC).", "Together these used 11 vCPU-minutes."]}}